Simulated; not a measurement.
{"formula": "K2NdAcTe4", "space_group": "P2/m", "property": "band gap", "method": {"name": "HSE06, without phonons or spin–orbit coupling, but for the values that name the coupling", "program": "our DFT code", "known_error": "In our tests on six semiconductors with 4f electrons in the core, HSE06's gap was narrower than the measured one, mostly an edge of absorption, by 0.35 eV on average and by up to 0.6."}, "notes": ["Real 4f levels can lie within the gap, and absorb light below it.", "Coordinates of k are in the reciprocal axes of the conventional cell.", "The remaining notes are on the crystal's structure and ground state.", "Nd is calculated as trivalent, with its 4f electrons held in the core, so their moment and levels are left out. Its PAW file is pslibrary's, regenerated with an added f projector that was set by agreement with VASP.", "The ground state's values with spin–orbit coupling are our DFT code's without it, plus the changes that VASP finds in r²SCAN, since our DFT code can't add it with our PAW files that hold 4f electrons in the core."], "caution": "The crystal's structure or ground state is in some doubt; see the notes after the results.", "values": {"band_gap_eV": 2.15, "gap_type": "indirect, but nearly direct", "valence_top_at": "Γ", "conduction_bottom_at": "zone-boundary point k = (0.5, 0.5, −0.5)", "least_direct_gap_eV": 2.17, "least_direct_gap_at": "Γ", "band_gap_with_spin_orbit_eV": 1.86, "least_direct_gap_with_spin_orbit_eV": 1.88}, "structure": {"cell": {"a": 8.154, "b": 4.701, "c": 8.549, "beta": 108.48}, "sites": [["K", "1a", 0, 0, 0], ["K", "1e", 0.5, 0.5, 0], ["Nd", "1f", 0, 0.5, 0.5], ["Ac", "1g", 0.5, 0, 0.5], ["Te", "2m", 0.2302, 0, 0.72], ["Te", "2n", 0.2476, 0.5, 0.2744]], "relaxed_in": "r²SCAN+rVV10", "starting_structure": "a calculated one from the Alexandria database"}, "ground_state": {"method": "r²SCAN+rVV10", "program": "our DFT code", "energy_above_hull_meV_per_atom": 7, "band_gap_eV": 1.79, "band_gap_with_spin_orbit_eV": 1.51, "magnetic_order_without_4f_moments": "none"}, "notes_on_the_results": {"notes": ["The gap with spin–orbit coupling is HSE06's, less the 0.29 eV that the coupling takes from the gap in VASP's r²SCAN on this structure. That is only an estimate, and may be too wide, since VASP's band edges weren't searched for. The least direct gap with it is estimated in the same way. The coupling can't be added in our DFT code, since our PAW files with 4f electrons in the core are only scalar-relativistic.", "The remaining notes are on the crystal's structure and ground state.", "The ground state's band edges weren't searched for again with spin–orbit coupling, so its gap with that may be too wide."]}, "run_times": {"this_property": ["Our DFT code, HSE06 single point with band energies (8 atoms, 45 k-points, bands at 6 k-points): 2.0 min on 32 vCPUs (AMD EPYC)."]}}